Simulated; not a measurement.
{"formula": "BaAuScSe2S", "space_group": "Cmcm", "property": "band gap under pressure", "method": {"name": "r²SCAN, from cells of slightly less and more volume with the shape and atoms relaxed, at 0 K", "program": "dft", "known_error": "In our tests of r²SCAN on nine mostly stiff crystals without moments, the gap's dE/d ln V was on average 1.0 eV from the measured one and its dE/dP 7 meV per GPa, though a soft crystal's error per GPa can be many times that."}, "notes": ["The slopes leave out spin–orbit coupling, which can change them.", "The remaining notes are on the crystal's structure and ground state.", "The gap in r²SCAN is typically 20 to 30% too narrow, by our tests."], "caution": "Some of these results are doubtful; see the notes after them.", "values": {"gap_slope_with_pressure_meV_per_GPa": -21.8, "gap_slope_with_log_volume_eV": 1.25, "least_direct_gap_slope_with_log_volume_eV": 1.01, "hydrostatic_bulk_modulus_GPa": 57.5}, "structure": {"cell": {"a": 4.093, "b": 13.878, "c": 10.278}, "sites": [["Ba", "4c", 0, 0.2558, 0.25], ["Au", "4c", 0, 0.5351, 0.25], ["Sc", "4a", 0, 0, 0], ["Se", "8f", 0, 0.3662, 0.5404], ["S", "4c", 0, 0.9291, 0.25]], "relaxed_in": "r²SCAN", "starting_structure": "a calculated one from the Open Quantum Materials Database"}, "ground_state": {"method": "r²SCAN", "program": "dft", "energy_above_hull_meV_per_atom": 93, "band_gap_eV": 1.13, "band_gap_with_spin_orbit_eV": 1.1, "magnetic_order": "none"}, "notes_on_the_results": {"notes": ["With 2% less and more volume (steps of 0.02 in ln V), and the shape and atoms relaxed, the pressure changes by +1.20 and −1.10 GPa, which is a bulk modulus of 57.5 GPa. Each 1% of volume changes a by 0.31%, b by 0.38% and c by 0.31%.", "The r²SCAN gap changes by −26 meV when squeezed and by +24 meV when stretched, so dE/d ln V is 1.25 eV and dE/dP is −21.8 meV per GPa.", "The least direct gap changes by −21 meV when squeezed and by +19 meV when stretched, so its dE/d ln V is 1.01 eV and its dE/dP is −17.5 meV per GPa.", "Its elastic constants didn't settle whether the structure is mechanically stable, and these results are for it with its symmetry kept."]}, "run_times": {"this_property": ["r²SCAN relaxation in a fixed cell, 6 runs (12 atoms, 144 k-points): from 7 s (1 step) to 23 s (5 steps) on 16 vCPUs, summing to 89 s.", "r²SCAN single point with band energies, 3 runs (12 atoms, 48 k-points, bands at 31 k-points): 21 to 28 s each on 4 vCPUs (Intel Xeon), summing to 77 s.", "Together these used 29 vCPU-minutes."]}}